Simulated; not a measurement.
{"what": "The passage of one Zn atom through monolayer 1H-TaS₂ with O in place of one S of the upper face.", "series": ["Metals through monolayer 1H-TaS₂ with O in place of one S of the upper face (the metal changes)", "Zn through openings in monolayer 1H-TaS₂ (the opening changes)", "Zn through sheets with O in place of one chalcogen of the upper face (the sheet changes)"], "method": "Plane-wave PAW DFT in our DFT code, with a smooth cutoff about 540 eV, Gaussian smearing of 0.1 eV, a dipole correction and a search for lower electronic states at each minimum and top. Structures, and every value that names no other method, are from rev-vdW-DF2 on a shifted 2×2 k-mesh, at its own lattice constant. The values of r²SCAN+rVV10, RPBE are single points at those structures, and not their own minima or saddles. RPBE has no dispersion. In our tests r²SCAN+rVV10 made cells of this sheet magnetic with no guest, which is probably false and makes that method's values noisy. Each value under energies includes the change that rev-vdW-DF2 gave on a shifted 4×4 k-mesh. The periodic cell is neutral, with one guest, and the sheet free-standing, with no substrate, metal film or field. Energies are static, with no zero-point or thermal terms, and with collinear spin and no spin–orbit coupling.", "search": "The learned potential PET-MAD-S 1.6 proposed the structures: it dropped the atom on up to ten spots of each face (or of one, where they're alike) and put it at 16 random places in the sheet, all within 2.5 Å of the defect's middle, and relaxed 14 ways through, of which 2 had their minima relaxed in DFT. The minima and tops given here were then relaxed in rev-vdW-DF2, with every atom free and the cell fixed, the tops by a climbing elastic band. The atom was also dropped into the widest channel in rev-vdW-DF2 itself. The path is the lowest over all those hops, which may be joined through copies by symmetry. Hops that looked far lower than the highest weren't climbed. No path was tried on which the atom stays behind in place of one of the sheet's, so a lower route may exist. The landings and the path were chosen on the coarser k-mesh. In choosing the deepest minimum, one more within 0.15 eV of the lowest was also compared on the finer one.", "lab_check": "The barriers are unchecked, as we found no measured one for a metal's passage through a known opening. Against related measurements, mostly on supported sheets or bulk crystals, r²SCAN+rVV10 missed two of our marks. Taking a top under the free atom's energy plus 0.3 eV as passable, it gave 4 of 5 reported outcomes (3 of them inferred with DFT's help), but not the only one that was blocked, Au at bilayer silica. For K on graphene it gave a binding 46% (0.46 eV) stronger, and a height just over 7% lower, than those on graphite, against marks of 25% and 7%. It met our marks on 6 bond lengths in graphene's holes (1.2% off on average; 4 are EXAFS fits of N-doped carbon powders) and on adatoms' sites and magnetism (5 of 6 right, but not Co's site).", "known_errors": "The search can miss a lower path or minimum. A second one, with other random starts and twice the effort, moved 5 of 58 random cases' barriers by over 0.1 eV: one down by 0.4 eV (53%), and four up by 8 to 14%. Another learned potential led DFT to a barrier over 0.1 eV lower in 2 of 27 (by 4 to 5%), and to such a deeper minimum in 1 of 28 (by 7% of its binding). Cells about twice as large moved 10 barriers by 0.05 eV on average (1.5% of their mean, but 45% of the smallest), and their binding energies by up to 7%, though the cases that depend most on the k-mesh weren't among them. In 4 cases VASP, on the same structures, differed by up to 0.02 eV in the barrier (at most 8%) and up to 0.13 eV in the binding energy (29% of that one).", "definitions": "A minimum counts if the guest has pulled none of the sheet's atoms from its place and lies within 3.3 Å of the defect's axis, or else only where no other was found. A landing is the lowest such one that an atom dropped from that side relaxed into, which can lie within the sheet, or at which the proposed paths stopped at over 2.1 Å from the middle on that side, if the way from there has the same top. A barrier is the path's top over that landing, so it leaves out the energy to get away again afterwards. The binding energy is the free atom's and the empty sheet's, less that of the deepest minimum that counts, which needn't lie on the path. A height is over the sheet's middle plane, as that lies about the atom. The solid metal is hcp Zn.", "empty_sheet": {"cell": "Ta16O1S31", "unstrained_lattice_constant_A": 3.325, "faces_are_alike": false, "widest_straight_channel_radius_to_the_nuclei_A": 1.86, "cell_moment_muB": {"rev-vdW-DF2": 0.0, "r²SCAN+rVV10": 0.16, "RPBE": 0.0}, "work_function_of_the_upper_face_eV": 6.12, "about": "This is the lowest form that was found from starts near the plain cut. One whose atoms have hopped to other sites could be lower.", "largest_move_as_the_opening_relaxed_A": 0.2}, "free_atom_moment_muB": {"rev-vdW-DF2": 0.0, "r²SCAN+rVV10": 0.0, "RPBE": 0.0}, "energies": {"barrier_from_above_eV": {"rev-vdW-DF2": 2.98, "r²SCAN+rVV10": 2.93, "RPBE": 3.02}, "barrier_from_below_eV": {"rev-vdW-DF2": 3.2, "r²SCAN+rVV10": 3.21, "RPBE": 3.28}, "binding_energy_eV": {"rev-vdW-DF2": 0.83, "r²SCAN+rVV10": 1.18, "RPBE": 0.35}, "top_over_the_free_atom_eV": {"rev-vdW-DF2": 2.37, "r²SCAN+rVV10": 2.03, "RPBE": 2.93}, "deepest_minimum_over_the_solid_metal_eV": {"rev-vdW-DF2": 0.27}, "top_over_the_solid_metal_eV": {"rev-vdW-DF2": 3.48}, "deepest_minimum_over_an_adatom_on_the_perfect_sheet_eV": {"rev-vdW-DF2": -0.04, "r²SCAN+rVV10": -0.26, "RPBE": -0.09}, "top_over_an_adatom_on_the_perfect_sheet_eV": {"rev-vdW-DF2": 3.16, "r²SCAN+rVV10": 2.96, "RPBE": 3.19}}, "agreement": {"barrier_from_above": "The 3 functionals span 0.09 eV (3% of rev-vdW-DF2's value), and agree on the sign.", "binding_energy": "The 3 functionals span 0.83 eV (100% of rev-vdW-DF2's value), and agree on the sign.", "top_over_the_free_atom": "The 3 functionals span 0.90 eV (38% of rev-vdW-DF2's value), and agree on the sign."}, "rates": {"about": "log₁₀ of the passages a second of an atom at the upper landing, by Arrhenius's law with an assumed, and not calculated, attempt frequency of 10¹³ per second. It leaves out getting away on the far side, and the atom's leaving by easier ways.", "at_100_C": {"rev-vdW-DF2": -27.2, "r²SCAN+rVV10": -26.6, "RPBE": -27.8, "spread_in_decades": 1.2}, "at_400_C": {"rev-vdW-DF2": -9.3, "r²SCAN+rVV10": -8.9, "RPBE": -9.6, "spread_in_decades": 0.7}}, "landing_from_above": {"height_A": 2.57, "nearest_neighbours_A": {"O": [2.01], "S": [2.36, 2.36], "Ta": [3.15, 3.16]}, "guest_hirshfeld_moment_muB": 0.0, "guest_bader_charge_e": 0.88, "largest_move_of_a_sheet_atom_A": 0.1, "cell_moment_muB": {"rev-vdW-DF2": 0.0, "r²SCAN+rVV10": 0.57, "RPBE": 0.0}, "work_function_of_the_upper_face_eV": 5.61}, "landing_from_below": {"height_A": -2.81, "nearest_neighbours_A": {"S": [2.31, 2.31, 2.32], "Ta": [2.88]}, "guest_hirshfeld_moment_muB": 0.0, "guest_bader_charge_e": 0.79, "largest_move_of_a_sheet_atom_A": 0.11, "cell_moment_muB": {"rev-vdW-DF2": 0.0, "r²SCAN+rVV10": 0.08, "RPBE": 0.0}, "work_function_of_the_upper_face_eV": 6.03}, "top_of_the_path": {"height_A": 0.06, "nearest_neighbours_A": {"O": [1.99], "S": [2.3, 2.35], "Ta": [2.58, 2.65, 2.71]}, "guest_hirshfeld_moment_muB": 0.0, "guest_bader_charge_e": 0.69, "sheet_bonds_opened": ["O–Ta from 2.10 to 4.03 Å", "S–Ta from 2.48 to 3.09 Å", "S–Ta from 2.51 to 4.01 Å"], "largest_move_of_a_sheet_atom_A": 1.55, "cell_moment_muB": {"rev-vdW-DF2": 0.0, "r²SCAN+rVV10": 1.98, "RPBE": 0.0}, "work_function_of_the_upper_face_eV": 5.76, "energy_of_bending_the_sheet_alone_eV": 3.76}, "path": {"about": "From above to below, in rev-vdW-DF2, without the finer mesh. Energies count from the landing from above, and the images' include the smearing's entropy.", "steps": [{"minimum_eV": 0.0, "height_A": 2.57, "nearest_neighbours_A": {"O": [2.01], "S": [2.36, 2.36], "Ta": [3.15, 3.16]}}, {"hop": "not climbed, as it looked far lower than the highest"}, {"minimum_eV": 0.02, "height_A": 2.56, "nearest_neighbours_A": {"O": [2.01], "S": [2.35, 2.37], "Ta": [3.14, 3.16]}}, {"hop": "climbed", "top_eV": 3.02, "images_height_A": [2.56, 2.63, 1.97, 1.21, 0.06, -1.07, -1.93, -2.47, -2.81], "images_eV": [0.01, 0.06, 1.08, 2.3, 3.01, 2.7, 1.15, 0.06, -0.21], "images_cell_moment_muB": [0, 0, 0, 0, 0, 0, 0, 0, 0]}, {"minimum_eV": -0.21, "height_A": -2.81, "nearest_neighbours_A": {"S": [2.31, 2.31, 2.32], "Ta": [2.88]}}], "crosses_this_far_from_the_axis_A": 1.4, "higher_paths_tops_eV": [3.23]}, "structures": {"about": "Cartesian positions in Å, from rev-vdW-DF2, of the guest and of 24 of the sheet's atoms about its way.", "cell": [[13.302, 0.0, 0.0], [-6.651, 11.52, 0.0], [0.0, 0.0, 17.0]], "empty": ["Ta -1.56 0.92 -0.04", "O 0.02 -0.03 0.97", "S 0.00 0.00 -1.77", "Ta -3.33 3.86 0.03", "S -1.64 2.83 1.54", "S -1.69 2.88 -1.56", "Ta -0.03 -1.82 -0.04", "S 1.62 -2.82 1.55", "S 1.64 -2.88 -1.55", "Ta 1.55 0.95 -0.03", "S 3.25 0.01 1.54", "S 3.32 0.02 -1.54", "Ta 0.03 3.80 -0.02", "S 1.65 2.83 1.56", "S 1.69 2.87 -1.58", "S 0.00 5.75 1.53", "Ta 3.33 -1.94 -0.01", "Ta 3.31 3.86 0.02", "Ta -5.01 0.96 0.03", "S -3.26 0.00 1.53", "S -3.33 0.02 -1.54", "Ta -3.29 -1.94 -0.02", "S -1.62 -2.84 1.56", "S -1.64 -2.90 -1.58"], "landing_from_above": ["Zn 1.21 -0.69 2.52", "Ta -1.56 0.91 -0.03", "O 0.03 -0.02 1.04", "S -0.01 0.00 -1.74", "Ta -3.33 3.85 0.04", "S -1.64 2.83 1.55", "S -1.69 2.87 -1.54", "Ta -0.04 -1.86 -0.13", "S 1.64 -2.81 1.57", "S 1.65 -2.91 -1.54", "Ta 1.58 0.97 -0.13", "S 3.26 -0.02 1.56", "S 3.35 0.03 -1.53", "Ta 0.02 3.81 -0.03", "S 1.64 2.81 1.53", "S 1.69 2.90 -1.61", "S 0.00 5.75 1.54", "Ta 3.35 -1.94 -0.02", "Ta 3.31 3.86 0.01", "Ta -5.01 0.96 0.04", "S -3.26 0.01 1.54", "S -3.33 0.03 -1.53", "Ta -3.30 -1.94 -0.02", "S -1.61 -2.83 1.53", "S -1.67 -2.91 -1.61"], "landing_from_below": ["Zn 1.74 1.02 -2.83", "Ta -1.62 0.97 -0.06", "O -0.05 -0.01 0.91", "S -0.05 -0.03 -1.82", "Ta -3.26 3.84 0.02", "S -1.64 2.81 1.57", "S -1.69 2.88 -1.61", "Ta 0.04 -1.87 -0.04", "S 1.62 -2.84 1.57", "S 1.64 -2.91 -1.60", "Ta 1.55 0.88 0.04", "S 3.28 0.00 1.52", "S 3.38 -0.01 -1.55", "Ta -0.08 3.85 -0.02", "S 1.64 2.85 1.50", "S 1.68 2.93 -1.53", "S 0.01 5.75 1.57", "Ta 3.27 -1.95 -0.02", "Ta 3.40 3.88 0.04", "Ta -4.97 0.92 0.03", "S -3.24 0.01 1.55", "S -3.32 0.02 -1.57", "Ta -3.35 -1.91 -0.01", "S -1.62 -2.82 1.53", "S -1.65 -2.89 -1.54"], "top_of_the_path": ["Zn -0.22 1.36 -0.04", "Ta -2.49 1.13 -1.26", "O 0.65 -0.16 0.91", "S -0.51 -0.11 -1.78", "Ta -3.37 3.88 -0.14", "S -1.63 2.72 1.25", "S -1.63 3.24 -1.91", "Ta 0.02 -1.91 -0.05", "S 1.60 -2.87 1.64", "S 1.71 -2.81 -1.48", "Ta 2.21 1.00 0.95", "S 3.74 -0.20 2.14", "S 3.20 0.03 -1.07", "Ta 0.02 4.05 0.04", "S 1.62 3.07 1.95", "S 1.62 2.63 -1.16", "S 0.01 5.83 1.64", "Ta 3.43 -2.03 0.24", "Ta 3.35 3.82 0.25", "Ta -5.13 1.01 -0.17", "S -3.13 0.07 0.89", "S -3.96 -0.29 -2.24", "Ta -3.40 -2.03 -0.30", "S -1.68 -2.74 1.43", "S -1.60 -2.98 -1.66"]}, "run_times": ["relaxation with rev-vdW-DF2 in our DFT code (3 atoms): 9 s on 8 vCPUs (AMD EPYC).", "starting structures, relaxed by the learned potential PET-MAD-S 1.6 (48 atoms): 43 s on 4 vCPUs (AMD EPYC).", "rev-vdW-DF2 relaxations in our DFT code, with searches for lower electronic states, 12 runs (48 to 49 atoms): 152 to 549 s each on 16 vCPUs (AMD EPYC, Intel Xeon).", "a search for resting places and paths, by the learned potential PET-MAD-S 1.6 (49 atoms): 602 s on 8 vCPUs (AMD EPYC).", "rev-vdW-DF2 climbing elastic band in our DFT code, with a search for lower electronic states at its top, 2 runs (49 atoms): 777 to 1,092 s each on 16 vCPUs (AMD EPYC, Intel Xeon).", "single points in our DFT code, with searches for lower electronic states, by rev-vdW-DF2, r²SCAN+rVV10, RPBE, 6 runs (1 to 49 atoms): 104 to 9,113 s each on 16 vCPUs (AMD EPYC, Intel Xeon, Intel Xeon 6975P-C).", "single points in our DFT code, with searches for lower electronic states, by rev-vdW-DF2 (48 atoms): 158 s on 16 vCPUs (AMD EPYC).", "rev-vdW-DF2 relaxation of the solid metal in our DFT code (2 atoms): 17 s on 8 vCPUs (Intel Xeon)."]}